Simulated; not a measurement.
{"formula": "MgInGaTe4", "space_group": "I-4", "property": "surface energy and band edges", "of": {"face": "(0 0 1)", "terminations": ["In, with 2 Te at 1.45 Å beneath it as cut", "2 Te, with MgGa at 1.60 Å beneath it as cut"]}, "method": {"name": "r²SCAN+rVV10 on a slab", "program": "dft"}, "notes": ["The cut breaks 5.2 In–Te (2.81 Å) bonds per nm², for the two new faces together.", "The slab's two sides differ, so its energy and stress are their means, and any pair of numbers is in the order of the terminations.", "The slab is bare and stoichiometric. A learned potential (PET-OMat) chose its cut.", "The values leave out spin–orbit coupling.", "The remaining notes are on the crystal's structure and ground state.", "The gap in r²SCAN+rVV10 is typically 20 to 30% too narrow, by our tests.", "With spin–orbit coupling a gap in r²SCAN+rVV10 is usually too narrow, so it needn't be nearer the real one than the gap without."], "caution": "Some of these results are doubtful; see the notes after them.", "values": {"mean_surface_energy_J_per_m2": null, "ionisation_energy_eV": null, "electron_affinity_eV": null}, "structure": {"cell": {"a": 6.189, "c": 12.177}, "sites": [["Mg", "2a", 0, 0, 0], ["In", "2c", 0, 0.5, 0.25], ["Ga", "2b", 0, 0, 0.5], ["Te", "8g", 0.2128, 0.2621, 0.6313]], "relaxed_in": "r²SCAN+rVV10", "starting_structure": "a calculated one, made by putting other elements into a structure from the Materials Project or the Crystallography Open Database and relaxing it with the learned potential PET-OMat", "slab": {"atoms": 28, "thickness_A": 24.4, "surface_cell": {"a": 6.19, "b": 6.19, "gamma": 90.0}}}, "ground_state": {"method": "r²SCAN+rVV10", "program": "dft", "energy_above_hull_meV_per_atom": 0, "magnetic_order": "none"}, "notes_on_the_results": {"notes": ["As cut, the slab has an electric field inside, from a polar cut or from charge that passes between its sides, and it wasn't relaxed. Another termination of this face needn't have one. Such a field tilts a slab's levels, and makes its energy depend on its thickness. So its figures are unreliable, and none is given as a value."], "on_the_method": {"known_error": "None applies, since it gives no value."}}, "run_times": {"this_property": ["The learned potential PET-OMat, first guess at the structure, which DFT may not use (7 atoms): 11 s on 4 vCPUs (AMD EPYC).", "The learned potential PET-OMat, screening and relaxations of candidate slabs, 4 runs (at most 128 atoms): from 77 s (1 face) to 5.6 min (14 faces) on 16 vCPUs (AMD EPYC), summing to 10 min.", "r²SCAN+rVV10 single point, 27 runs: from 15 s (42 atoms, 4 k-points, cell with vacuum) to 3.5 min (42 atoms, 64 k-points, cell with vacuum) on 16 vCPUs (AMD EPYC), summing to 30 min.", "r²SCAN+rVV10 single point, 7 runs: from 7 s (7 atoms, 4×4×4 k-mesh) to 32 s (14 atoms, 40 k-points) on 4 vCPUs, summing to 1.8 min.", "r²SCAN+rVV10 relaxation in a fixed cell, 4 runs (cell with vacuum): from 47 s (42 atoms, 4 k-points, 7 steps) to 2.5 min (56 atoms, 9 k-points, 7 steps) on 16 vCPUs (AMD EPYC), summing to 5.7 min.", "r²SCAN+rVV10 single point with band energies, 2 runs (cell with vacuum): 2.0 min (56 atoms, 16 k-points, bands at 20 k-points) and 4.7 min (84 atoms, 6 k-points, bands at 14 k-points) on 16 vCPUs (AMD EPYC).", "r²SCAN+rVV10 single point with band energies, 2 runs (7 atoms, bands at 1 k-point): 10 s (4×4×4 k-mesh) and 11 s (32 k-points) on 4 vCPUs.", "HSE06 single point with band energies (7 atoms, 4×4×4 k-mesh, bands at 2 k-points): 24 s on 16 vCPUs (AMD EPYC).", "HSE06 single point, 2 runs (cell with vacuum): 2.0 min (56 atoms, 2 k-points) and 2.0 min (42 atoms, 4 k-points) on 16 vCPUs (AMD EPYC).", "Together these used 16 vCPU-hours.", "These runs were for 8 cuts of its faces together."]}}